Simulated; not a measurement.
{"formula": "Ti4C3N", "space_group": "Pm-3m", "property": "thermal expansion", "method": {"name": "the quasi-harmonic approximation to first order (Grüneisen's relation), by finite displacements in r²SCAN", "program": "The DFT code for the forces and stresses, with our own scripts for the phonons and their sums", "known_error": "In our test of r²SCAN on 24 metals, mostly elements, the mean coefficient near 300 K was typically 10% from the measured one, and nine in ten were within 27%."}, "notes": ["The phonons are frozen waves at 3 special wavevectors, in supercells of up to 16 atoms, with the crystal pulled and pushed by up to 0.8%.", "The modes and the stiffness are kept as at 0 K, so above 300 K a real crystal's coefficient usually rises further than these do.", "The full quasi-harmonic approximation, which lets the crystal soften as it swells and here, as a simplification, takes each frequency as a straight line in the strain, is no surer than the first order.", "In our test, a finer set of wavevectors typically moved the Grüneisen parameter of a group of modes by under 0.1, but by up to 0.4, and its mean frequency by up to 6%.", "The listed modes are at the volume of 0 K, and their Grüneisen parameters are for pressure from all sides. A single mode's is less sure than a group's, above all at a low frequency.", "Left out are defects, melting and other changes of phase, and any anharmonicity beyond the modes' shift with strain.", "A mean coefficient is over the directions, and at one temperature unless a range is named. The bulk moduli are Reuss's bound. Those at 0 and 300 K are the static lattice's at those temperatures' volumes, so they have only the softening that comes from swelling. The modes are grouped by frequency, and their Grüneisen parameters are weighted by heat capacity. Those, the thermal pressures and any compliances are at the volume of 0 K with zero-point motion, and the mean coefficient is the thermal pressure over three times the modulus there."], "values": {"mean_linear_expansion_at_300_K_1e-6_per_K": 6.4, "mean_linear_expansion_by_temperature_1e-6_per_K": {"100 K": 1.8, "200 K": 4.7, "300 K": 6.4, "400 K": 7.3, "500 K": 7.8, "700 K": 8.3, "1000 K": 8.7, "1300 K": 8.8}, "mean_linear_expansion_from_300_to_1000_K_1e-6_per_K": 8.1, "fully_quasi_harmonic_expansion_at_300_K_1e-6_per_K": 6.6, "mean_gruneisen_parameter_at_300_K": 1.79, "mean_frequency_by_third_of_the_modes_cm-1": {"lowest": 246, "middle": 458, "highest": 636}, "gruneisen_parameter_by_third_of_the_modes": {"lowest": 2.2, "middle": 1.6, "highest": 1.4}, "part_of_mean_expansion_by_third_of_the_modes_1e-6_per_K": {"lowest": 3.4, "middle": 1.9, "highest": 1.1}, "thermal_pressure_at_300_K_MPa_per_K": 5.1, "zero_point_swelling_percent_of_volume": 0.78, "volume_at_300_K_Å3_per_atom": 10.05, "density_at_300_K_g_per_cm3": 4.99, "static_bulk_modulus_GPa": 273, "bulk_modulus_at_0_K_GPa": 266, "bulk_modulus_at_300_K_GPa": 263, "heat_capacity_at_constant_pressure_at_300_K_J_per_K_mol_atoms": 17.4, "specific_heat_at_300_K_J_per_g_K": 0.577, "electrons_part_of_heat_capacity_J_per_K_mol_atoms": 0.2, "calculated_wavevectors": [{"at": "X", "percent_of_zone": 25.0, "modes_as_cm-1_and_gruneisen_parameter": [[212, 0.93], [212, 0.93], [216, 0.79], [216, 0.79], [266, 2.48], [290, 2.31], [304, 2.34], [304, 2.34], [332, 1.71], [332, 1.71], [332, 1.65], [337, 1.73], [485, 1.97], [485, 1.97], [534, 1.87], [534, 1.87], [550, 1.53], [571, 1.45], [571, 1.45], [597, 1.38], [597, 1.38], [654, 1.29], [662, 1.2], [673, 1.17]]}, {"at": "M", "percent_of_zone": 50.0, "modes_as_cm-1_and_gruneisen_parameter": [[164, 4.5], [233, 2.81], [233, 2.81], [241, 2.68], [263, 1.9], [275, 1.28], [275, 1.28], [290, 1.08], [373, 1.58], [388, 1.45], [395, 1.46], [395, 1.46], [481, 1.85], [542, 1.59], [542, 1.59], [561, 1.66], [561, 1.66], [582, 1.62], [590, 1.42], [614, 1.31], [664, 1.23], [664, 1.23], [702, 1.19], [709, 1.14]]}, {"at": "R", "percent_of_zone": 25.0, "modes_as_cm-1_and_gruneisen_parameter": [[193, 3.16], [193, 3.16], [251, 2.26], [251, 2.26], [251, 2.26], [252, 2.3], [252, 2.3], [252, 2.3], [452, 1.31], [456, 1.27], [456, 1.27], [456, 1.27], [526, 1.67], [526, 1.67], [526, 1.67], [582, 1.45], [582, 1.45], [582, 1.45], [594, 1.4], [594, 1.4], [723, 1.16], [723, 1.16], [723, 1.16], [751, 1.09]]}]}, "structure": {"cell": {"a": 4.301}, "sites": [["Ti", "1a", 0, 0, 0], ["Ti", "3c", 0, 0.5, 0.5], ["C", "3d", 0.5, 0, 0], ["N", "1b", 0.5, 0.5, 0.5]], "relaxed_in": "r²SCAN", "starting_structure": "an ordered model of a disordered alloy, made by putting other elements into a structure from the Materials Project or the Crystallography Open Database and relaxing it with the learned potential PET-OMat"}, "ground_state": {"method": "r²SCAN", "program": "dft", "energy_above_hull_meV_per_atom": 0, "magnetic_order": "none"}, "notes_on_the_results": {"notes": ["The wavevectors were chosen by the learned potentials PET-OMAD and PET-MAD, which give 6.3 and 7.4 × 10⁻⁶/K for the mean coefficient, on structures that the potentials relaxed and DFT didn't. In our tests such a set typically missed a denser one's mean coefficient by 1%, and one time in ten by 4%.", "No mode at these wavevectors has a negative Grüneisen parameter.", "In DFT the crystal has no imaginary mode at the wavevectors that were calculated for these numbers, near the volume that zero-point motion gives it. The electrons are smeared by 0.25 eV, which can hide an instability that comes from states near the Fermi level. The crystal is stable throughout the zone in the learned potentials PET-OMAD, PET-MAD and PET-OMat, on structures that the potentials relaxed and DFT didn't.", "A separate calculation of its harmonic spectrum, by frozen waves, found no imaginary mode at its own wavevectors."]}, "run_times": {"this_property": ["The learned potential PET-OMAD, relaxation, and quasi-harmonic phonons in supercells (8-atom unit cell): 79 s on 4 vCPUs (AMD EPYC).", "The learned potential PET-MAD, relaxation, and quasi-harmonic phonons in supercells (8-atom unit cell): 1.7 min on 4 vCPUs (AMD EPYC).", "The learned potential PET-OMat, relaxation, and quasi-harmonic phonons in supercells (8-atom unit cell): 78 s on 4 vCPUs (AMD EPYC).", "r²SCAN single point, 6 runs (8 atoms, 1,024 k-points): 7 to 8 s each on 4 vCPUs (AMD EPYC), summing to 45 s.", "r²SCAN single point, 14 runs (16 atoms): from 9 s (160 k-points) to 35 s (6×6×6 k-mesh) on 16 vCPUs, summing to 3.3 min.", "Together these used 73 vCPU-minutes."]}}